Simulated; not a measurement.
{"formula": "EuCd2Sb2", "space_group": "P-3m1", "property": "orbital make-up of the electronic states", "method": {"name": "r²SCAN+rVV10, with Löwdin's projections of the states", "program": "our DFT code", "known_error": "In our tests on 61 crystals, our DFT code and VASP agreed within 0.05 eV on a centre and 1 point on a share nine times in ten, but another choice of orbitals often changes a share by 10 to 60% of itself, and typically moves a centre by 0.1 eV, or by 0.3 for an early metal's d and 0.7 for a metal's p."}, "notes": ["Our DFT code projects the states on free atoms' orbitals, made orthogonal by Löwdin's method, and our own script averages over energy, so counts and shares are approximate.", "A shell's centre is the mean energy of the middle 80% of its filled states, over all its element's atoms, and its marks are the means around their 10% and 90% points. Its count includes its share of the bonds, so a formally empty shell has one too.", "In our tests against measurement (in arXiv:1505.05245 and arXiv:2007.11150), r²SCAN put the d states of Zn and Cd 1.6 to 3.2 eV too high.", "Energies are from the Fermi level, and states are counted down to −12 eV, or −17 for Eu 5d, Cd 4d, Sb 5s and Sb 5p. A shell may have gaps between its marks, so its centre is a mean and needn't be a level. Weight in a distant band can pull a mark far out, and the centre too.", "Densities of states are of both spins, and are converged to about 5%, except beside narrow peaks and in dips. Those at the Fermi level are averaged over about 0.1 eV, so beside a steep edge they take in its tail.", "The rest of the states lies in shells that aren't named, such as most elements' outer s, or in no orbital, as between the atoms. Most metals' empty p shells aren't projected on, so their neighbours' counts and shares take in part of that weight.", "The d shell of Eu is wide enough to take in part of the neighbours' states, so its weight in the filled states and at the Fermi level can be too high.", "These states are calculated without spin–orbit coupling, which would split Eu 4f and Sb 5p.", "The remaining notes are on the crystal's structure and ground state.", "r²SCAN can make the volume of a compound of divalent Eu 5% too small."], "caution": "The crystal's structure or ground state is in some doubt; see the notes after the results.", "structure": {"cell": {"a": 4.712, "c": 7.613}, "sites": [["Eu", "1a", 0, 0, 0], ["Cd", "2d", "1/3", "2/3", 0.3659], ["Sb", "2d", "1/3", "2/3", 0.756]], "relaxed_in": "r²SCAN+rVV10", "starting_structure": "a calculated one from the Materials Project"}, "values": {"filled_shells": {"Eu 5d": {"electrons_per_atom": 1.6, "centre_eV": null, "lower_mark_eV": null, "upper_mark_eV": -1.6}, "Eu 4f": {"electrons_per_atom": 6.9, "centre_eV": -0.43, "lower_mark_eV": -0.5, "upper_mark_eV": -0.3}, "Cd 4d": {"electrons_per_atom": 10.0, "centre_eV": -9.76, "lower_mark_eV": -10.3, "upper_mark_eV": -9.3}, "Sb 5s": {"electrons_per_atom": 1.6, "centre_eV": -10.04, "lower_mark_eV": -11.0, "upper_mark_eV": -6.8}, "Sb 5p": {"electrons_per_atom": 4.3, "centre_eV": -3.01, "lower_mark_eV": -5.4, "upper_mark_eV": -1.6}}, "states_at_the_fermi_level_per_eV_per_atom": 0.068, "mean_states_per_eV_per_atom_in_ranges_from_the_fermi_level": {"−1.5 to 0 eV": 1.02, "−0.3 to 0 eV": 0.21, "0 to 0.3 eV": 0.067, "0 to 1.5 eV": 0.41}, "shares_at_the_fermi_level_percent": {"Eu 4f": 37, "Sb 5p": 22, "Eu 5d": 11, "Sb 5s": 3, "Cd 4d": 1, "the rest": 26}, "states_at_the_fermi_level_per_eV_per_atom_of_its_element": {"Eu 5d": 0.037, "Eu 4f": 0.12, "Cd 4d": 0.001, "Sb 5s": 0.006, "Sb 5p": 0.038}}, "ground_state": {"method": "r²SCAN+rVV10", "program": "our DFT code", "energy_above_hull_meV_per_atom": 0, "magnetic_order": "ferromagnetic", "kind_of_order_is_decided_in_this_method": false}, "notes_on_the_results": {"notes": ["Part of Eu 5d lies far down, among the s bands, which pull its lower mark down to −10.1 eV, and can pull its centre too, which comes out at −4.00 eV, so neither is given as a value.", "Within 1.5 eV of the Fermi level the density of states, per eV and atom and averaged over about 0.1 eV, is highest (6.34) at −0.45 eV. It stays above half of that from −0.53 to −0.33 eV. Within 1.5 eV of the Fermi level it is lowest (0.033) at −0.75 eV.", "The remaining notes are on the crystal's structure and ground state.", "The magnetic order is undecided, since the lowest states are too close to rank with confidence.", "r²SCAN puts europium's filled 4f states too high, which often closes a gap, and then makes its magnetic order unreliable. In that functional the crystal's electrons nearly fill whole bands, so the real one may well be a semiconductor.", "Spin–orbit coupling takes the ground state's density of states at the Fermi level from 0.07 to 0.10 per eV per atom.", "r²SCAN+rVV10 can choose the wrong magnetic order in a metal."]}, "run_times": {"this_property": ["Our DFT code, r²SCAN+rVV10 single point with density of states (5 atoms, 405 k-points, 2,304-point k-mesh for the density of states, spin-polarised): 29 s on 16 vCPUs (AMD EPYC)."]}}